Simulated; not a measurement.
{"formula": "Al2(CN2)3", "space_group": "R-3c", "property": "point defect", "of": {"defect": "Co on Al's site"}, "method": {"name": "r²SCAN supercell at one k-point, searched from several starting structures in PBEsol, relaxed in VASP, given its energies by single points in our DFT code, corrected for its size, and set against HSE06's band edges", "program": "VASP 6.6.1 for the supercells' structures, with our DFT code for their energies, our DFT code for the band edges and the permittivity, and pydefect 0.10.1 for the correction", "known_error": "Twenty-nine levels of Ti to Cu, nearly all in tetrahedral semiconductors, were 0.2 eV from measured ones on average, but both in gaps of over 3.5 eV were 0.8 too high, and localised holes were up to 0.8 eV too deep; formation energies were 0.5 eV off for Schottky and Frenkel pairs, nearly all in halides, and a like calculation of neutral oxygen vacancies was 0.8 eV off. All those tests but the oxygen vacancies' had VASP's energies for the supercells, and not our DFT code's. The cells weren't relaxed again in our DFT code, which would usually change the energies only slightly. A capture's relaxation and emission peak are more sensitive to that."}, "notes": ["Charges from +2 to −2 were calculated, in a supercell of 88 atoms whose images lie 10.9 Å apart. There, at one mean-value k-point, away from Γ, VASP relaxed 23 defect structures with PBEsol, and then, with r²SCAN, the best at each charge that the defect held. A relaxation stops, often at its first step in the second functional, once it is predicted to gain under 4 meV more in the first or 8 meV in the second, and that gain is counted. One that runs out of steps may have up to 50 meV left. The size correction (after Kumagai and Oba) uses a static permittivity of 5.9 to 14.1 by axis.", "Where Co has a partly filled d or f shell, its levels are less sure, since r²SCAN misplaces such a shell.", "An electron that might trap itself beside it wasn't sought. Only the nearest neighbours are listed, so longer bonds may be left out. HSE06 often makes so wide a gap too narrow, by a few tenths of an eV or, in the widest, by over 2 eV, so levels may lie further from one edge or both than is given, and one just inside the true gap may be missed. The edges' error also passes into the formation energies of charged states, and of those with a shallow or localised carrier.", "The remaining notes are on the crystal's structure and ground state.", "The gap in r²SCAN is typically 20 to 30% too narrow, by our tests."], "caution": "Some of these results are doubtful; see the notes after them.", "structure": {"cell": {"a": 5.429, "c": 27.472}, "sites": [["Al", "12c", 0, 0, 0.1652], ["C", "18e", 0.3137, 0, 0.25], ["N", "36f", 0.001, 0.3874, 0.54]], "relaxed_in": "r²SCAN", "starting_structure": "a calculated one from the Alexandria database"}, "values": {"host_band_gap_eV": 4.17, "stable_charges": [1, 0, -1], "transition_levels": [{"charges": "+1/0", "above_valence_band_eV": 0.73, "below_conduction_band_eV": 3.44, "kind": "hole localised at the defect"}, {"charges": "0/-1", "above_valence_band_eV": 2.27, "below_conduction_band_eV": 1.91}], "formation_energy_with_fermi_level_at_valence_band_top_eV": {"+2": 0.1, "+1": 0.0, "0": 0.73, "-1": 3.0, "-2": 7.19}, "formation_energy_with_fermi_level_in_mid_gap_eV": 0.73, "growth_for_these_energies": {"chemical_potentials_from_elements_at_0_K_eV": {"Co": 0.0, "Al": -3.26}, "in_equilibrium_with": ["the phases into which the crystal would decompose, in its place", "elemental Co", "solid AlN from the Materials Project"]}, "unpaired_electrons": {"+1": 1, "0": 0, "-1": 3}, "capture_of_a_carrier": {"charge_before": 1, "captures": "electron", "zero_phonon_line_eV": 3.44, "relaxation_energy_eV": 0.51, "mean_phonon_energy_meV": 110, "huang_rhys_factor": 4.6, "classical_barrier_to_nonradiative_capture_eV": 4.21, "emission_peak_if_radiative_eV": 2.93, "emission_width_at_300_K_eV": 0.57}}, "ground_state": {"method": "r²SCAN", "program": "our DFT code", "energy_above_hull_meV_per_atom": 70, "magnetic_order": "none"}, "notes_on_the_results": {"notes": ["Aligned by the mean electrostatic potential, HSE06's valence-band top lies 0.54 eV below r²SCAN's, and its conduction-band bottom 0.23 eV above r²SCAN's, whose gap is 3.41 eV with the supercell's settings. Unless it is said below, a deep level stays put while those edges move, so its depth changes by that edge's shift.", "The formation energies and levels are from single points in our DFT code with r²SCAN, at the same k-point, on the structures that VASP relaxed: the perfect cell's and the defect's at charges of +2, +1, 0, −1 and −2, and also as the trapped hole distorts it. The elements' energies are our DFT code's too, as the chemical potentials are. The structures, the spins, the orbitals that decide which states count and the relaxation that follows a capture are VASP's. So are r²SCAN's own gap and band edges above, and the energy by which the perfect crystal traps a carrier, which therefore compares only roughly with the energies here.", "At the level (+1/0) the hole is localised on a single Co (one with 6 N neighbours). Its energy is taken from the orbital that it empties, in the distorted cell with that orbital filled, since r²SCAN would spread it out, and moves with the valence-band top from r²SCAN to HSE06.", "At a charge of 0, it has 6 N at 1.95 to 2.02 Å, where Al had 6 N at 1.98 to 2.04 Å. At a charge of −1, with three unpaired electrons and 89% of the atoms' spin on one Co, it has 6 N at 2.07 to 2.17 Å, where Al had 6 N at 1.98 to 2.04 Å. At a charge of +1 the defect has the localised hole. 58% of its orbital is on one Co, with 14% in all on two N nearby. The Co's 6 bonds to N, of 1.95 to 2.02 Å, change by between −0.09 and +0.02 Å.", "By these energies the crystal can't form from N₂ at 1000 K and 1 bar (−1.03 eV for N), so, of the growths that its competing phases allow, the one that needs the least of that gas is taken, whether or not it is the best. These energies put the crystal 64 meV per atom above its competing phases of other formulas, so it is taken as level with them, which narrows the chemical potentials' range or fixes them.", "At a charge of +1 the defect can capture an electron from the conduction-band bottom, which frees 3.44 eV. The atoms then move, by 0.9 amu^½ Å in mass-weighted distance, and give 0.51 eV to phonons, so the emission peaks at 2.93 eV. Of that relaxation, 0.29 eV is the correction for the cell's size, mostly for the ions' polarisation beyond it. The motion and its forces are only those within the cell. By the forces that set off that motion, the phonons' mean energy is 110 meV, and so the Huang–Rhys factor is 4.6. That makes the band 0.56 eV wide at half its height in the cold, and 0.57 eV at 300 K. The two states' parabolas cross 4.2 eV up, which is the classical barrier to capture without light. Any error in HSE06's gap passes into these energies. Stiff modes rule the phonons' mean energy, so the Huang–Rhys factor is a lower bound. This isn't the light of a transition within Co's own d or f shells, which wasn't calculated. The electron is taken from its band's edge, though by this method it first traps itself in this crystal, by perhaps 0.15 eV, which would lower the zero-phonon line by as much. In our tests in GaN, this method's emission peaks were 0.15 to 0.9 eV too low.", "By this method a hole also traps itself in the perfect crystal, by perhaps 0.24 eV, so no more than the rest of its depth binds it to the defect.", "With the Fermi level less than 1.17 eV below the conduction-band bottom its energy is below zero, so it would form until it had pushed the Fermi level back. No growth is in equilibrium with so unstable a crystal. Its own atoms' chemical potentials are on average 0.06 eV higher than those that are used, and one element's may be many times that, which would shift the formation energies, but not the levels."]}, "run_times": {"this_property": ["Our DFT code, r²SCAN single point (22 atoms, 49 k-points): 4 s on 4 vCPUs (AMD EPYC 9R45).", "Our DFT code, HSE06 single point with band energies (22 atoms, 25 k-points, bands at 2 k-points): 28 s on 16 vCPUs (AMD EPYC).", "Our DFT code, r²SCAN single point with band energies (22 atoms, 108 k-points, bands at 4 k-points): 8 s on 4 vCPUs (AMD EPYC).", "Our DFT code, r²SCAN DFPT Γ-point phonons, permittivity and Born charges with their ground state (22 atoms, 49 k-points, further k-points of its own for the field's response): 25 s on 16 vCPUs (AMD EPYC).", "pydefect, finite-size charge corrections, 31 runs: 2 to 5 s each on 4 vCPUs (AMD EPYC), summing to 79 s.", "Our DFT code, r²SCAN single point, 7 runs (88 atoms, 1 k-point): from 17 s to 63 s (spin-polarised, charged cell) on 4 vCPUs (Intel Xeon), summing to 4.5 min.", "Our DFT code, r²SCAN single point with band energies (22 atoms, 108 k-points, bands at 14 k-points): 18 s on 4 vCPUs (Intel Xeon).", "Its runs, timed or not, include those on the perfect crystal, and any on an element, but not those behind its hull of competing phases."]}}